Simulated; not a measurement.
{"formula": "Mg8ZnIn2", "space_group": "Immm", "property": "electric field gradients and quadrupole couplings", "method": {"name": "r²SCAN", "program": "dft", "known_error": "In our tests on 74 crystals, 83 quadrupole couplings of various elements lay typically 10% from the measured ones, and within 25% four times in five, though small ones can be far off."}, "notes": ["The gradients are for atoms at rest. Vzz is the tensor's principal value of largest size. A coupling is the size of eQVzz/h, for the isotope's tabulated quadrupole moment Q (Stone, IAEA, INDC(NDS)-0833, 2021). A site's number counts its element's sites in the structure's order.", "Spin–orbit coupling is left out, which can move the gradients at and beside In. In our tests it moved some heavy elements' by next to nothing, and Bi's in Bi₂Se₃ by over half."], "caution": "Some of these results are doubtful; see the notes after them.", "values": {"sites": {"Mg1": {"Vzz_1e21_V_per_m2": 0.31, "asymmetry": 0.43, "isotope": "25Mg", "quadrupole_coupling_size_MHz": 1.48, "highest_NQR_line_MHz": 0.43}, "Mg2": {"Vzz_1e21_V_per_m2": -0.14, "asymmetry": 0.07, "isotope": "25Mg", "quadrupole_coupling_size_MHz": 0.689, "highest_NQR_line_MHz": 0.207}, "Mg3": {"Vzz_1e21_V_per_m2": 1.06, "asymmetry": 0.94, "isotope": "25Mg", "quadrupole_coupling_size_MHz": 5.12, "highest_NQR_line_MHz": 1.37}, "Zn": {"Vzz_1e21_V_per_m2": -2.13, "asymmetry": 0.53, "isotope": "67Zn", "quadrupole_coupling_size_MHz": 6.3, "highest_NQR_line_MHz": 1.8}, "In": {"Vzz_1e21_V_per_m2": -2.33, "asymmetry": 0.59, "Vzz_axis": "along a", "isotope": "115In", "quadrupole_coupling_size_MHz": 43.5, "highest_NQR_line_MHz": 7.04}}}, "structure": {"cell": {"a": 4.951, "b": 6.617, "c": 14.682}, "sites": [["Mg", "4g", 0, 0.2454, 0], ["Mg", "4i", 0, 0, 0.1812], ["Mg", "8l", 0, 0.2411, 0.3608], ["Zn", "2b", 0, 0.5, 0.5], ["In", "4j", 0.5, 0, 0.3208]], "relaxed_in": "r²SCAN", "starting_structure": "a calculated one from the Alexandria database"}, "ground_state": {"method": "r²SCAN", "program": "dft", "energy_above_hull_meV_per_atom": 32, "magnetic_order": "none"}, "notes_on_the_results": {"notes": ["At In, a coarser mesh of k-points changes the gradient by 7%.", "By Löwdin's projections, In's p orbital along the axis of Vzz holds 1.33 electrons, and the two across it 1.31 each on average. These counts move charge from anions to cations, so they compare only between sites with like neighbours, and to about 0.03 electron. In our tests an imbalance of under 0.2 electron followed the gradient poorly.", "At Mg1, Mg2, Mg3 and Zn, a coarser mesh of k-points may change the gradient by up to a quarter, or by 0.04 × 10²¹ V/m² where it is small.", "Where the asymmetry is near 1, Vzz's sign and axis say little."]}, "run_times": {"this_property": ["r²SCAN single point with electric field gradients, 2 runs (11 atoms): 10 s (432 k-points) and 17 s (960 k-points) on 16 vCPUs (AMD EPYC).", "r²SCAN single point (11 atoms, 432 k-points): 24 s on 16 vCPUs (AMD EPYC).", "Together these used 14 vCPU-minutes."]}}